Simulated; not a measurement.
{"formula": "Tl2ReF7", "space_group": "C2/c", "property": "relaxed structure and formation energy", "method": {"name": "r²SCAN", "program": "our DFT code", "known_error": "On oxides and halides in our tests, it missed measured formation enthalpies by 0.07 eV per atom and volumes by 1% on average. Its competing phases and elements may have used any of our builds. Put on one zero, their energies agreed within 0.13 meV per atom in nine of ten, but about one magnetic run in fifty ended in another state."}, "notes": ["The values with spin–orbit coupling rest on a further run, with no atom moved and the spins started along c. All the others leave it out. In our tests on six compounds, our DFT code and VASP differed by 0.01 eV per atom on average in the coupling's effect on the formation energy.", "The hull is built from a list of measured and predicted phases of these elements, in the same method. Most of those were relaxed by a learned potential and then loosely by DFT, which in a few left the potential's cell as it was.", "In our tests the cohesive energies of 22 transition metals missed by 0.4 eV per atom on average, and a compound carries its elements' errors in proportion.", "Without spin–orbit coupling, which lowers free atoms of Tl, Pb, Bi and Po, the cohesive energy is too high.", "A label such as F1 counts that element's sites, in the structure's order.", "The formation energy is relative to hcp Tl, hcp Re and F₂ molecules.", "Our list of phases has no other structure of this formula, so none was compared.", "With spin–orbit coupling a gap in r²SCAN is usually too narrow, so it needn't be nearer the real one than the gap without.", "The magnetic orders were compared without spin–orbit coupling, which is strong on Re, and can change which is lowest.", "r²SCAN can choose the wrong magnetic order, or give one to a crystal that really has none."], "caution": "Some of these results are doubtful; see the notes after them.", "values": {"formation_energy_eV_per_atom": -2.265, "energy_above_hull_meV_per_atom": 3, "cohesive_energy_eV_per_atom": 4.05, "band_gap_eV": 1.98, "gap_is_direct": false, "least_direct_gap_eV": 2.59, "density_g_per_cm3": 7.37, "volume_Å3_per_atom": 16.4, "magnetic_order": "ferromagnetic", "kind_of_order_is_decided_in_this_method": false, "net_moment_μB_per_formula_unit": 2.0, "formation_energy_with_spin_orbit_eV_per_atom": -2.216, "band_gap_with_spin_orbit_eV": 1.74, "dimensions_of_bonding": 3, "is_polar": false, "nearest_neighbours_Å": {"Re–F": 1.93, "Tl–F": 2.71}, "neighbours": {"Tl": "10 F at 2.71 to 3.30 Å [1 more F at 3.55 Å]", "Re": "7 F (2 at 1.93, 3 at 1.95 and 2 at 1.97 Å) [ReF₇ pentagonal bipyramid]", "F1": "1 Re at 1.95 Å and 2 Tl at 2.71 Å", "F2": "1 Re at 1.97 Å and 3 Tl (1 at 2.86, 1 at 2.99 and 1 at 3.04 Å)", "F3": "1 Re at 1.95 Å and 4 Tl at 3.01 to 3.30 Å", "F4": "1 Re at 1.93 Å and 2 Tl at 2.80 and 2.84 Å"}, "shortest_distances_of_other_pairs_Å": {"Tl–Re": 3.8, "Tl–Tl": 3.94}, "lowest_mixture_of_other_formulas": [{"formula": "Tl2ReF8", "space_group": "Pnma", "share_of_atoms": 0.55, "formation_energy_eV_per_atom": -2.285, "structure_is_by_analogy": true}, {"formula": "Tl2ReF6", "space_group": "P-3m1", "share_of_atoms": 0.45, "formation_energy_eV_per_atom": -2.245, "structure_is_from": "OQMD"}], "energy_above_that_mixture_meV_per_atom": 3}, "structure": {"cell": {"a": 14.302, "b": 6.365, "c": 10.134, "beta": 134.69}, "sites": [["Tl", "8f", 0.1613, 0.1939, 0.2428], ["Re", "4e", 0, 0.711, 0.25], ["F", "4e", 0, 0.4048, 0.25], ["F", "8f", 0.079, 0.0386, 0.9097], ["F", "8f", 0.0882, 0.3006, 0.6669], ["F", "8f", 0.1628, 0.378, 0.9931]], "relaxed_in": "r²SCAN", "before_relaxation": {"source": "a calculated one from the Alexandria database", "space_group": "C2/c", "cell": {"a": 14.285, "b": 6.666, "c": 10.206, "beta": 131.64}, "sites": [["Tl", "8f", 0.1581, 0.1679, 0.2385], ["Re", "4e", 0, 0.699, 0.25], ["F", "4e", 0, 0.4019, 0.25], ["F", "8f", 0.0732, 0.0567, 0.9027], ["F", "8f", 0.106, 0.3015, 0.6904], ["F", "8f", 0.1459, 0.3882, 0.9877]]}}, "notes_on_the_results": {"notes": ["DFT reaches this structure both by itself and after a learned potential has taken the relaxation's first steps. No distortion of lower symmetry was looked for, except any that an order of spins or orbitals brings, so the crystal may be unstable against one.", "The lowest orders that were compared lie within 1 meV per magnetic atom of each other, so in this method the crystal would order only below about 10 K, if at all, unless other pairs of spins couple more strongly.", "Through its 10 F, Tl shares faces with 4 Tl and 2 Re, edges with 1 Tl and 1 Re, and corners with 6 Tl and 2 Re. Through its 7 F, Re shares faces with 4 Tl, edges with 2 Tl, and corners with 4 Tl.", "The magnetic order is undecided, since the lowest states are too close to rank with confidence.", "The gap depends on the order: in r²SCAN and on the same k-points, another state, with opposed spins and no net moment, has a gap that is 0.08 eV wider.", "The band gap runs from the top of the valence bands at Γ in the majority spin to the bottom of the conduction bands at Γ in the other. The least direct gap within one spin lies at a point near k = (0.55, 0.01, −0.15). Here k is in the reciprocal axes of the conventional cell.", "Without a U, the gap in r²SCAN of a compound with moments on an open d shell can be several times too narrow."]}, "run_times": {"relaxation_and_ground_state": ["The learned potential PET-MAD, first guess at the structure, which DFT may not use (20 atoms): 16 s on 4 vCPUs (AMD EPYC).", "Our DFT code, r²SCAN single point, 6 runs (20 atoms): from 11 s (36 k-points, light settings) to 28 s (36 k-points, spin-polarised, light settings) on 4 vCPUs (Intel Xeon), summing to 1.9 min.", "Our DFT code, r²SCAN single point, 8 runs (spin-polarised): from 5 s (20 atoms, 36 k-points) to 20 s (40 atoms, 18 k-points, light settings) on 16 vCPUs, summing to 1.9 min.", "Our DFT code, r²SCAN relaxation, 6 runs (20 atoms, spin-polarised): from 8 s (24 k-points, 2 steps) to 39 s (36 k-points, 10 steps) on 16 vCPUs (Intel Xeon), summing to 2.2 min.", "Our DFT code, r²SCAN single point with band energies, 5 runs (20 atoms, spin-polarised): from 11 s (144 k-points, bands at 15 k-points) to 43 s (144 k-points, bands at 21 k-points) on 16 vCPUs, summing to 2.3 min.", "Our DFT code, r²SCAN+SOC single point with band energies, 2 runs (20 atoms, 24 k-points): 23 s (bands at 17 k-points) and 35 s (with a search for the band edges over many further k-points) on 16 vCPUs (Intel Xeon).", "Together these used 2.1 vCPU-hours."]}}